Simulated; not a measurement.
{"formula": "CsKIrF6", "space_group": "P312", "property": "band gap", "method": {"name": "HSE06, without phonons or spin–orbit coupling", "program": "The DFT code (and the DFT code for the ground state's spin–orbit coupling)", "known_error": "In our one test on a magnet of a 4d or 5d metal HSE06's gap was about 2 eV wider than the measured one, and in 44 magnetic insulators of 3d metals it missed by 0.7 eV on average."}, "notes": ["The least direct gap is taken within one spin.", "HSE06's band edges were sought on its k-mesh, at points where the ground state's bands lie at or near their edges, and where its own levels pointed to a narrower gap. So a place that symmetry doesn't fix is usually taken from those bands, and is only rough.", "Spin–orbit coupling, which is left out, may change this gap.", "An atomic sphere holds only a third to three quarters of a 4d or 5d ion's spin.", "Coordinates of k are in the reciprocal axes of the conventional cell.", "The remaining notes are on the crystal's structure and ground state.", "The magnetic orders were compared without spin–orbit coupling, which is strong on Ir, and can change which is lowest.", "r²SCAN can choose the wrong magnetic order, or give one to a crystal that really has none."], "caution": "The crystal's structure or ground state is in some doubt; see the notes after the results.", "structure": {"cell": {"a": 6.277, "c": 5.908}, "sites": [["Cs", "1a", 0, 0, 0], ["K", "1d", "1/3", "2/3", 0.5], ["Ir", "1f", "2/3", "1/3", 0.5], ["F", "6l", 0.4128, 0.0782, 0.6891]], "relaxed_in": "r²SCAN", "starting_structure": "a calculated one from the Alexandria database"}, "values": {"band_gap_eV": 2.19, "gap_type": "indirect, but nearly direct", "valence_top_at": "M", "conduction_bottom_at": "Γ", "least_direct_gap_eV": 2.2, "least_direct_gap_at": "near k = (0, 0, 0.07)", "band_gap_with_spin_orbit_eV": null, "sizes_of_the_largest_moments_within_atomic_spheres_μB": {"Ir": 0.55}}, "ground_state": {"method": "r²SCAN", "program": "The DFT code, and the DFT code for spin–orbit coupling, in r²SCAN's locally collinear form", "energy_above_hull_meV_per_atom": 53, "band_gap_eV": 0.58, "band_gap_with_spin_orbit_eV": 0.83, "magnetic_order": "ferromagnetic", "kind_of_order_is_decided_in_this_method": false}, "notes_on_the_results": {"notes": ["Both edges belong to the minority spin.", "HSE06 with spin–orbit coupling isn't set up here for magnets. The change that the coupling makes in r²SCAN would leave a gap of 2.44 eV, but what it does to this partly filled shell there needn't hold in HSE06.", "The remaining notes are on the crystal's structure and ground state.", "The magnetic order is undecided, since the lowest states are too close to rank with confidence.", "The gap depends on the order: in r²SCAN and on the same k-points, another state, with opposed spins and no net moment, has a gap that is 0.06 eV wider.", "Spin–orbit coupling takes the ground state's largest spin moment from 0.53 to 0.08 μB.", "The two runs' gaps are 0.85 eV with the coupling and 0.60 eV without it, and the gap that is given adds that change to the ground state's own.", "With spin–orbit coupling, Ir's spin density can point many ways within each atom, and r²SCAN has no unique form for that. The run with it takes the locally collinear form, which follows the spin's direction at each point. The gap and Ir's spin can depend strongly on that choice, and on the code. The projected form, which is the DFT code's default and takes only the spin along one axis, tends to give narrower gaps, and the multicollinear form wider ones. None is known to be the most accurate."]}, "run_times": {"this_property": ["HSE06 single point with band energies (9 atoms, 4×4×4 k-mesh, bands at 2 k-points, spin-polarised): 49 s on 16 vCPUs (Intel Xeon)."]}}